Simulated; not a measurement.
{"material": "amorphous Hf₁₈Ti₇Te₇₅ oxide", "nominal_atomic_percent": {"Hf": 6.0, "O": 66.67, "Te": 25.0, "Ti": 2.33}, "how_its_cells_were_made": "The learned potential PET-MAD-S 1.6 cooled 6 melts of about 100 atoms (starting temperature 3000 to 3200 K) at 66 to 71 K/ps, with its pressure corrected to DFT's, to 45% of their starting temperature, and then to 300 K in a few ps. VASP, in r²SCAN+rVV10 without spin, then relaxed each glass's atoms and volume at 0 K. Springs kept the hot anions from pairing. So fast a quench leaves more disorder than a real glass has, and the composition may really crystallise or unmix.", "cells": 6, "density": {"method": "The volume that VASP's r²SCAN+rVV10 gave after the learned potential's quench.", "known_error": "It was 4% from the measured density (root mean square) in 45 oxide glasses and dense films.", "g_per_cm3": 5.89}, "thermal_conductivity": {"method": "Calculated by the harmonic theory of Allen and Feldman, in r²SCAN+rVV10 without spin, by our plane-wave PAW DFT code. That relaxed each cell's atoms again at its volume, to 0.003 eV/Å, and found its force constants by perturbation theory, at 500 eV and Γ. They were interpolated to 4×4×4 wavevectors, with the long-ranged forces of the Born charges. A mode's diffusivity sums its couplings to the others by the heat flux, and we gave that sum's delta function a Gaussian's standard deviation of 0.93 to 1 meV, which is four spacings of the lower half of the modes. The modes have Bose–Einstein statistics, and the structure is frozen at every temperature. Anharmonicity, the long free paths of sound waves, any electrons' heat and a film's interfaces are left out.", "known_error": "It usually reads low, and it failed its check on films. For about 55 bulk oxide glasses at room temperature, it gave a median 0.8 of the measured value, and 0.65 to 1.1 for eight in ten. About a quarter of those were measured as diffusivities, which we multiplied by our own heat capacities. For 19 oxide and nitride films the median was 0.8 too, but that range was 0.5 to 1.6, and it predicted the changes between one laboratory's films no better than assuming none. In–Zn and In–Ga–Zn oxides read 0.45 to 0.75, and no oxide of Hf or Zr could be checked. Other temperatures are nearly unchecked, and the cold values can be much lower still, as Si₃N₄'s was at 100 K.", "numerical_tests": "In tests on three to fourteen oxide cells each, other k-points, a higher cutoff or HSE06 moved the value at 300 K by under 2%. Twice the atoms moved Al₂O₃'s by 2%, and SiO₂'s by −1 ± 8%. VASP's force constants, with our own sum, agreed within 3% in two cells.", "cautions": ["Some of these results are doubtful; see the notes after them."], "at_300_k_w_per_m_k": 0.529, "its_standard_error_over_the_cells": 0.01, "by_cell_at_300_k_w_per_m_k": {"1": 0.508, "2": 0.516, "3": 0.502, "4": 0.553, "5": 0.574, "6": 0.523}, "thermal_diffusivity_at_300_k_mm2_per_s": 0.253, "by_temperature_w_per_m_k": {"100 K": 0.296, "150 K": 0.386, "200 K": 0.45, "250 K": 0.496, "300 K": 0.529, "400 K": 0.572, "500 K": 0.596, "600 K": 0.611}, "notes_on_the_results": {"cautions": ["In cell 6, some interpolated modes away from Γ are imaginary, and are left out."]}}, "minimum_thermal_conductivity": {"method": "Cahill and Pohl's formula, for comparison, with the speeds of sound from Voigt's averages of VASP's r²SCAN+rVV10 elastic constants. For those a learned potential proposed how the ions follow a strain.", "known_error": "For about 75 oxides and nitrides, the value at 300 K was a median 1.0 times the measured one, and 0.7 to 1.6 for eight in ten. Such cells' Young's moduli average about a fifth under the measured ones, so the speeds are probably a tenth low.", "longitudinal_and_transverse_speeds_km_per_s": [3.38, 1.97], "at_300_k_w_per_m_k": 0.63, "at_high_temperature_w_per_m_k": 0.66}, "thermodynamics": {"method": "Our harmonic sums over the same r²SCAN+rVV10 modes of our DFT code, at constant volume.", "known_error": "They weren't checked against measurements. They leave out anharmonicity, expansion, the glass transition and the configurational entropy.", "heat_capacity_j_per_g_k": {"100 K": 0.169, "150 K": 0.238, "200 K": 0.289, "250 K": 0.327, "300 K": 0.355, "400 K": 0.391, "500 K": 0.412, "600 K": 0.425}, "vibrational_entropy_at_300_k_j_per_k_and_mole_of_atoms": 23.0, "zero_point_energy_mev_per_atom": 63.8}, "vibrations": {"method": "Our sums over the same harmonic r²SCAN+rVV10 modes and Allen–Feldman diffusivities of our DFT code, with the cells pooled. A participation ratio is 1 where all atoms share a mode's energy equally.", "known_error": "They weren't checked against measurements. In four cells of various glasses, VASP's wavenumbers agreed within about 5 cm⁻¹ (root mean square). So small a cell describes the lowest band poorly, and overstates a localised mode's participation ratio.", "columns": ["per cent of the modes", "their mean diffusivity in mm²/s", "per cent of the conductivity at 300 K", "their mean participation ratio at Γ", "per cent of the infrared intensity at Γ, by the Born charges of every cell"], "by_wavenumber_per_cm": {"0 to 50": [4.1, 0.533, 11.0, 0.26, 0.3], "50 to 100": [10.5, 0.341, 18.0, 0.29, 1.8], "100 to 150": [10.3, 0.264, 13.4, 0.34, 3.0], "150 to 200": [10.0, 0.236, 11.3, 0.38, 4.2], "200 to 250": [8.9, 0.219, 9.0, 0.38, 5.7], "250 to 300": [7.5, 0.221, 7.3, 0.35, 8.8], "300 to 350": [6.8, 0.236, 6.7, 0.33, 9.9], "350 to 400": [6.6, 0.209, 5.4, 0.27, 7.7], "400 to 450": [5.7, 0.202, 4.2, 0.23, 8.0], "450 to 500": [4.4, 0.183, 2.7, 0.16, 5.9], "500 to 550": [3.4, 0.151, 1.6, 0.13, 5.2], "550 to 600": [3.4, 0.153, 1.4, 0.13, 8.0], "600 to 650": [4.4, 0.188, 2.1, 0.16, 11.2], "650 to 700": [4.0, 0.226, 2.1, 0.2, 9.1], "700 to 750": [3.5, 0.266, 1.9, 0.22, 4.8], "750 to 800": [3.8, 0.189, 1.3, 0.16, 3.6], "800 to 850": [1.9, 0.121, 0.4, 0.1, 1.9], "850 to 900": [1.0, 0.073, 0.1, 0.07, 0.9], "900 to 950": [0.1, 0.03, 0.0, 0.02, 0.1]}}, "dielectric_response": {"method": "Perturbation theory in r²SCAN+rVV10 by our DFT code, on a shifted 2×2×2 mesh, with the ions' part from the harmonic modes at Γ. One soft mode can dominate that part in a cell, so these are medians over every cell.", "known_error": "These weren't themselves checked against measurements. In 356 oxide cells both constants were a median 2% above those of a method in VASP, whose static constant erred by about 25% against measured oxides. That one was 1.6 to 1.8 times too high for five of nine films with much La or Zr, and only 0.4 to 0.6 of the four highest measured constants, those of Nb₂O₅, SrTa₂O₆, LaLuO₃ and a bismuth borate.", "electronic_dielectric_constant": 4.44, "static_dielectric_constant": 21.1, "mean_born_charges_e": {"Hf": 5.24, "O": -2.24, "Te": 4.25, "Ti": 5.05}}, "run_times": ["r²SCAN+rVV10 relaxation, perturbation theory with a field and Allen–Feldman sums in our DFT code, 6 runs (99 to 102 atoms): 693 to 950 s each on 16 vCPUs (AMD EPYC)."]}